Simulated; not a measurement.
{"formula": "Hf2ON2", "space_group": "P1", "property": "point defect", "of": {"defect": "O vacancy", "site": ["O", "1a", 0.5558, 0.0291, 0.7769]}, "method": {"name": "DD-RSH-CAM supercell at one k-point, with the atoms held where r²SCAN left them after a search in PBEsol, and corrected for its size", "program": "VASP 6.6.1, with our DFT code for the band gap and the permittivities, and pydefect 0.10.1 for the correction", "known_error": "Seven anion vacancies' levels were 0.2 eV from measured ones on average."}, "notes": ["Charges from +2 to 0 were calculated, in a supercell of 80 atoms whose images lie 10.0 Å apart. There, at one mean-value k-point, away from Γ, VASP relaxed seven defect structures with PBEsol, and then, with r²SCAN, the best at each charge that the defect held. A relaxation stops, often at its first step in the second functional, once it is predicted to gain under 4 meV more in the first or 8 meV in the second, and that gain is counted. One that runs out of steps may have up to 50 meV left. The size correction (after Kumagai and Oba) uses a static permittivity of 24 to 26 by axis. Of three sites it is on the one that is lowest at a charge of +2, by 0.44 and 0.61 eV in PBEsol. Its other charges were started only there, and on another site its levels may differ. Of the eight sites that O has, only three were calculated.", "VASP then ran DD-RSH-CAM on three of the defect's structures and on the perfect cell, with the atoms held. Those are the states that were stable in r²SCAN or might become so, and the hybrid hasn't tested any other charge. The valence-band top is the perfect cell's highest level, moved by r²SCAN's step from its k-point to the true top, and the gap of 3.5 eV is DD-RSH-CAM's by our DFT code. These values leave out spin–orbit coupling, which hardly changes the ground state's gap. DD-RSH-CAM's share of exact exchange falls from 100% at short range to 15% at long range, which is the inverse of the crystal's electronic permittivity, and is half way between at 0.3 Å. Where a band edge is made of d levels whose shell isn't full, DD-RSH-CAM's gap can be far too wide: by 1 to 3 eV in the monoxides from MnO to NiO (Liu et al., 2020, J. Phys.: Condens. Matter 32, 015502). In our tests it is 0.7 eV too wide in TiO₂, whose shell is empty, and in LiCoO₂, whose cobalt has no moment, it is 6.5 eV where HSE06 gives 4.2.", "The remaining notes are on the crystal's structure and ground state.", "The gap in r²SCAN is typically 20 to 30% too narrow, by our tests."], "caution": "Some of these results are doubtful; see the notes after them.", "structure": {"cell": {"a": 8.684, "b": 8.703, "c": 8.708, "alpha": 109.33, "beta": 109.51, "gamma": 109.39}, "sites": [["Hf", "1a", 0, 0, 0], ["Hf", "1a", 0.0101, 0.5, 0.5016], ["Hf", "1a", 0.036, 0.2511, 0.7815], ["Hf", "1a", 0.2265, 0.4716, 0.2614], ["Hf", "1a", 0.2621, 0.2144, 0.4668], ["Hf", "1a", 0.2725, 0.7152, 0.9689], ["Hf", "1a", 0.3003, 0.0375, 0.7523], ["Hf", "1a", 0.4831, 0.7432, 0.7117], ["Hf", "1a", 0.5101, 0.001, 0.4894], ["Hf", "1a", 0.5303, 0.5073, 0.0077], ["Hf", "1a", 0.5488, 0.2533, 0.2856], ["Hf", "1a", 0.7275, 0.9585, 0.2493], ["Hf", "1a", 0.7551, 0.7825, 0.5299], ["Hf", "1a", 0.7696, 0.2968, 0.0369], ["Hf", "1a", 0.7929, 0.5306, 0.7409], ["Hf", "1a", 0.9803, 0.7546, 0.2206], ["O", "1a", 0.0552, 0.9895, 0.766], ["O", "1a", 0.0639, 0.7807, 0.0134], ["O", "1a", 0.2375, 0.7772, 0.7392], ["O", "1a", 0.2675, 0.2704, 0.7287], ["O", "1a", 0.2849, 0.238, 0.2262], ["O", "1a", 0.2885, 0.5127, 0.0482], ["O", "1a", 0.5558, 0.0291, 0.7769], ["O", "1a", 0.7884, 0.2304, 0.2672], ["N", "1a", 0.0089, 0.4627, 0.7349], ["N", "1a", 0.024, 0.5448, 0.2754], ["N", "1a", 0.2409, 0.9575, 0.475], ["N", "1a", 0.2532, 0.4657, 0.5156], ["N", "1a", 0.4645, 0.9669, 0.2257], ["N", "1a", 0.4765, 0.727, 0.45], ["N", "1a", 0.5003, 0.2602, 0.0321], ["N", "1a", 0.5177, 0.7343, 0.9622], ["N", "1a", 0.5436, 0.2743, 0.5446], ["N", "1a", 0.7433, 0.4907, 0.9544], ["N", "1a", 0.7447, 0.7663, 0.7746], ["N", "1a", 0.7518, 0.7271, 0.2706], ["N", "1a", 0.7752, 0.5336, 0.4843], ["N", "1a", 0.7886, 0.047, 0.5361], ["N", "1a", 0.9653, 0.2254, 0.984], ["N", "1a", 0.9786, 0.0157, 0.2351]], "relaxed_in": "r²SCAN", "starting_structure": "a calculated one from the Materials Project"}, "values": {"host_band_gap_eV": 3.54, "stable_charges": [2, 1, 0], "further_charges_may_be_stable": true, "transition_levels": [{"charges": "+2/+1", "above_valence_band_eV": 1.94, "below_conduction_band_eV": 1.6}, {"charges": "+1/0", "above_valence_band_eV": 2.39, "below_conduction_band_eV": 1.15}]}, "ground_state": {"method": "r²SCAN", "program": "our DFT code", "energy_above_hull_meV_per_atom": 6, "magnetic_order": "none"}, "notes_on_the_results": {"notes": ["As the Fermi level rises through the gap, the defect's charge goes from +2 to +1, then 0. (+2/+1) lies 1.94 eV above the valence-band top and 1.60 eV below the conduction-band bottom. (+1/0) lies 2.39 eV above the valence-band top and 1.15 eV below the conduction-band bottom. No negative state was found to be stable in the gap.", "Counting from the valence-band top, the study from r²SCAN's energies, in HSE06's gap of 3.2 eV, has (+2/+1) at 1.63 eV; (+1/0) at 2.12 eV. That puts (+2/+1) 1.53 eV and (+1/0) 1.04 eV below HSE06's conduction-band bottom.", "At a charge of +2, its 4 nearest Hf (at first 2.17 to 2.31 Å away) move about 0.2 Å outwards. At a charge of +1, with one unpaired electron and 60% of the atoms' spin on four Hf, its 4 nearest Hf (at first 2.17 to 2.31 Å away) move about 0.1 Å outwards. At a charge of 0, its 4 nearest Hf (at first 2.17 to 2.31 Å away) move by under 0.05 Å on average.", "No run was made at a negative charge, since the search stops where PBEsol shows no level of the defect's own for more electrons, so such a state isn't ruled out.", "The remaining notes are on the crystal's structure and ground state.", "The crystal lies 6 meV per atom above another structure of this formula, one from the Materials Project in space group P1 too but with its atoms arranged differently."]}, "run_times": {"this_property": ["Our DFT code, r²SCAN DFPT permittivity and Born charges with their ground state (40 atoms, 3×3×3 k-mesh, further k-points of its own for the field's response): 2.6 min on 16 vCPUs (Intel Xeon).", "Our DFT code, RPA@r²SCAN dielectric matrix at one q-point with its ground state (40 atoms, 1 k-point, 2,118 empty bands, 100 eV screening cutoff): 86 s on 16 vCPUs (Intel Xeon).", "Our DFT code, DD-RSH-CAM single point (40 atoms, 3×3×3 k-mesh): 14 min on 32 vCPUs (Intel Xeon).", "Our DFT code, DD-RSH-CAM's screened stand-in single point with band energies (40 atoms, 3×3×3 k-mesh, bands at 3 k-points): 17 min on 32 vCPUs (Intel Xeon).", "Our DFT code, r²SCAN single point (40 atoms, 3×3×3 k-mesh): 17 s on 16 vCPUs (AMD EPYC).", "Our DFT code, HSE06 single point with band energies (40 atoms, 3×3×3 k-mesh, bands at 3 k-points): 11 min on 32 vCPUs (Intel Xeon).", "Our DFT code, r²SCAN single point with band energies (40 atoms, 48 k-points, bands at 4 k-points): 1.7 min on 16 vCPUs (Intel Xeon).", "Our DFT code, r²SCAN DFPT Γ-point phonons, permittivity and Born charges with their ground state (40 atoms, 3×3×3 k-mesh, further k-points of its own for the field's response): 9.5 min on 16 vCPUs (AMD EPYC).", "pydefect, finite-size charge corrections, 9 runs: 2 to 3 s each on 4 vCPUs, summing to 20 s.", "Its runs, timed or not, include those on the perfect crystal, and the semilocal search for the defect's structures."]}}